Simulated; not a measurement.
{"formula": "Ag2PO3F", "space_group": "C2/c", "property": "point defect", "of": {"defect": "Sr on Ag's site", "site": ["Ag", "4e", 0, 0.0336, 0.25]}, "method": {"name": "r²SCAN supercell at one k-point, searched from several starting structures in PBEsol, corrected for its size, and set against HSE06's band edges", "program": "VASP 6.6.1, with our DFT code for the band edges and the permittivity, and pydefect 0.10.1 for the correction"}, "notes": ["Charges from +1 to −1 were calculated, in a supercell of 112 atoms whose images lie 10.8 Å apart. There, at one mean-value k-point, away from Γ, VASP relaxed twelve defect structures with PBEsol, and then, with r²SCAN, the best at each charge that the defect held. A relaxation stops, often at its first step in the second functional, once it is predicted to gain under 4 meV more in the first or 8 meV in the second, and that gain is counted. One that runs out of steps may have up to 50 meV left. The size correction (after Kumagai and Oba) uses a static permittivity of 7.5 to 9.1 by axis. Of three sites it is on the one that is lowest at a charge of +1, by 0.12 and 0.62 eV in PBEsol. Its other charges were started only there, and on another site its levels may differ.", "Only the nearest neighbours are listed, so longer bonds may be left out.", "The remaining notes are on the crystal's structure and ground state.", "r²SCAN puts Cu's and Ag's filled d levels too high, so such a compound's gap is typically 0.8 to 1.5 eV too narrow, and can close."], "caution": "Some of these results are doubtful; see the notes after them.", "values": {"stable_charges": null, "transition_levels": null, "formation_energy_with_fermi_level_at_valence_band_top_eV": null, "formation_energy_with_fermi_level_in_mid_gap_eV": null}, "structure": {"cell": {"a": 9.35, "b": 5.446, "c": 14.825, "beta": 84.83}, "sites": [["Ag", "4a", 0, 0, 0], ["Ag", "4e", 0, 0.0336, 0.25], ["Ag", "8f", 0.1255, 0.4466, 0.6768], ["P", "8f", 0.1947, 0.4506, 0.883], ["O", "8f", 0.0802, 0.2547, 0.8751], ["O", "8f", 0.1539, 0.1491, 0.1146], ["O", "8f", 0.1839, 0.3364, 0.3176], ["F", "8f", 0.1571, 0.4339, 0.4805]], "relaxed_in": "r²SCAN", "starting_structure": "a measured one from the Crystallography Open Database"}, "ground_state": {"method": "r²SCAN", "program": "our DFT code", "energy_above_hull_meV_per_atom": 4, "magnetic_order": "none"}, "notes_on_the_results": {"notes": ["The band edges are HSE06's, by our DFT code, 2.7 eV apart. Aligned by the mean electrostatic potential, HSE06's valence-band top lies 0.93 eV below r²SCAN's, and its conduction-band bottom 0.41 eV above r²SCAN's, whose gap is 1.33 eV with the supercell's settings. Unless it is said below, a deep level stays put while those edges move, so its depth changes by that edge's shift.", "The defect's levels aren't settled, since at a charge of −1 the whole cell rearranged. Started from the same rearrangement, the perfect supercell gains nothing that matters in PBEsol, so the rearrangement is the defect's own, and reaches too far for this cell.", "The study goes on without counting those runs of the defect, so none of the numbers below is settled. That leaves no calculated state at a charge of −1, though one there may be stable. It may lie far lower, so any formation energy below may be far too high, and any charge beyond those that were calculated is a guess. As the Fermi level rises through the gap, the defect's charge goes from +1 to 0. (+1/0) is shallow: no deeper state of its electron was found, and a hydrogen-like model with a calculated band mass of 0.48 free-electron masses binds it by roughly 0.093 eV.", "At a charge of +1, it has 8 O at 2.50 to 2.78 Å, where Ag had 6 O at 2.44 to 2.64 Å.", "Formation energy, not settled: 0.85 eV with the Fermi level in mid-gap (−0.49 eV at the valence-band top and 2.10 eV at the conduction-band bottom), under the conditions of growth that favour the defect most, with chemical potentials, counted from the elements at 0 K, of −7.58 eV for Sr and 0.00 eV for Ag, in equilibrium with elemental Ag, solid Ag₃PO₄ (structure by analogy), solid AgPO₂F₂ from the Materials Project, solid SrF₂ from the Materials Project and solid SrAgP₃O₉ (structure by analogy). Where the energy is below zero, the defect would form until it had moved the Fermi level. These energies put the crystal 4 meV per atom above its competing phases of other formulas, which is within the functional's error, so it is taken as level with them, which narrows the chemical potentials' range or fixes them.", "At a charge of −1 at least one starting structure didn't settle, or rearranged the whole cell, and is left out. At a charge of −1 the extra electrons spread widely from each of the search's usual starting structures that settled in PBEsol, whose conduction band lies too low. So four distorted starting structures were relaxed again at a k-point where that band lies 0.62 eV higher. The lowest structure that kept those electrons localised is the best at that charge back at the usual k-point, but its distortion reaches too far for this cell. A DX centre isn't ruled out.", "These further numbers aren't settled. A state at a charge of −1 isn't counted, since the whole cell rearranged. If it is counted, then by r²SCAN's own states, at +1 and −1, (+1/−1) lies 0.24 eV below the conduction-band bottom."], "on_the_method": {"known_error": "Twenty donors' levels were 0.15 eV from measured ones on average, but the seven deeper than 0.1 eV were 0.4 off and the worst 1.4; formation energies were 0.5 eV off for Schottky and Frenkel pairs, nearly all in halides, and a like calculation of neutral oxygen vacancies was 0.8 eV off."}}, "run_times": {"this_property": ["Our DFT code, r²SCAN single point (28 atoms, 24 k-points): 15 s on 4 vCPUs (AMD EPYC).", "Our DFT code, HSE06 single point with band energies (28 atoms, 42 k-points, bands at 2 k-points): 7.6 min on 16 vCPUs (AMD EPYC).", "Our DFT code, r²SCAN single point with band energies (28 atoms, 54 k-points, bands at 4 k-points): 11 s on 16 vCPUs (AMD EPYC).", "Our DFT code, r²SCAN DFPT Γ-point phonons, permittivity and Born charges with their ground state (28 atoms, 72 k-points, further k-points of its own for the field's response): 6.0 min on 16 vCPUs (AMD EPYC).", "pydefect, finite-size charge corrections, 13 runs: 2 to 3 s each on 4 vCPUs (AMD EPYC), summing to 33 s.", "Its runs, timed or not, include those on the perfect crystal, and any on an element, but not those behind its hull of competing phases."]}}